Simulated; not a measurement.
{"formula": "CuMnO3", "space_group": "P-1", "property": "phonon spectrum", "method": {"name": "harmonic phonons by finite displacements in r²SCAN+U", "program": "The DFT code for the forces and phonopy 4.13 for the interpolation, with our own scripts for the force constants and sums", "known_error": "In our tests of r²SCAN on magnetic insulators, mostly with a U, the highest optical frequency at Γ, without any longitudinal shift, was typically 1% from the measured one and at worst 35% (17 crystals), and the entropy, which lacks the spins' part, up to 22% too low (4)."}, "notes": ["The force constants are from frozen waves at 8 distinct wavevectors, on a superlattice that is at least 9 Å across.", "On a superlattice under 10 Å across the displacements may be off by 5% or more, since it has few of the long waves on which they rest.", "The sums over the modes are given whether or not the crystal survives to each temperature, and leave out anharmonicity, thermal expansion and the spins' part.", "The forces are those of its calculated ferrimagnetic order at 0 K.", "An instability between the calculated wavevectors could be missed, as could a weak one to a uniform strain.", "The Debye temperature is that of a Debye spectrum with the same mean frequency, and can lie far from the usual one, which rests on the sound waves.", "The dispersion's lines are in the reciprocal axes of the conventional cell, and run from Γ up to the wave that doubles the primitive cell. A point with * is interpolated, which is least sure for the lowest branches, and can make a real mode imaginary. On a superlattice under 10 Å across, a low mode with * can be off by half or more, as one was in our test of HfVGe. Without the LO–TO splitting, its longitudinal modes may be too low at ζ = 0, and any interpolated point is less sure.", "Wavevectors q are in the reciprocal axes of the conventional cell.", "The remaining notes are on the crystal's structure and ground state.", "r²SCAN binds monovalent Cu in oxides too weakly against divalent Cu and the metal, by about 0.1 eV for each Cu atom in our test against measurement. So it makes Cu₂O unstable against CuO and Cu, though the real one is stable.", "r²SCAN+U can choose the wrong magnetic order, or give one to a crystal that really has none."], "caution": "Some of these results are doubtful; see the notes after them.", "values": {"has_imaginary_modes": false, "highest_frequency_cm-1": 697, "optical_frequencies_at_gamma_cm-1": [144, 155, 208, 223, 252, 269, 280, 283, 329, 348, 387, 402, 402, 417, 431, 484, 489, 495, 498, 534, 536, 551, 604, 620, 624, 637, 690], "frequencies_at_zone_boundary_cm-1": {"q = (0, 0, 1/2)": [80, 108, 114, 153, 163, 208, 222, 238, 252, 269, 301, 348, 350, 380, 387, 408, 415, 427, 479, 493, 495, 504, 519, 556, 592, 597, 601, 624, 685, 685], "q = (0, 1/2, 0)": [99, 134, 136, 154, 192, 203, 204, 222, 263, 265, 296, 332, 344, 370, 378, 385, 418, 421, 475, 482, 508, 523, 549, 574, 574, 604, 620, 639, 655, 686], "q = (1/2, 1/2, 1/2)": [105, 142, 143, 158, 164, 189, 205, 245, 263, 276, 307, 325, 330, 349, 393, 398, 408, 429, 491, 494, 508, 509, 556, 563, 577, 597, 605, 639, 647, 688], "q = (1/2, 1/2, 0)": [112, 114, 133, 161, 188, 203, 218, 232, 258, 271, 296, 315, 329, 337, 373, 395, 422, 442, 489, 495, 500, 528, 534, 537, 581, 600, 610, 652, 679, 691], "q = (1/2, 0, 0)": [116, 118, 143, 153, 159, 176, 250, 254, 269, 282, 283, 306, 331, 370, 371, 383, 427, 435, 481, 492, 514, 519, 538, 544, 574, 603, 607, 649, 671, 687], "q = (0, 1/2, 1/2)": [117, 122, 154, 156, 171, 206, 224, 235, 254, 268, 282, 334, 344, 357, 377, 393, 419, 433, 475, 489, 506, 515, 532, 563, 597, 599, 622, 637, 649, 692], "q = (1/2, 0, 1/2)": [120, 127, 148, 160, 184, 192, 209, 226, 245, 288, 296, 315, 334, 360, 373, 389, 428, 441, 496, 499, 509, 512, 537, 565, 573, 588, 620, 634, 651, 690]}, "dispersion_cm-1": {"(ζ, 0, 0)": {"ζ = 0": [0, 0, 0, 144, 155, 208, 223, 252, 269, 280, 283, 329, 348, 387, 402, 402, 417, 431, 484, 489, 495, 498, 534, 536, 551, 604, 620, 624, 637, 690], "ζ = 1/4*": [63, 88, 120, 143, 169, 199, 204, 251, 268, 279, 296, 328, 341, 362, 385, 403, 421, 435, 482, 492, 504, 516, 529, 549, 559, 595, 612, 642, 652, 690], "ζ = 1/2": [116, 118, 143, 153, 159, 176, 250, 254, 269, 282, 283, 306, 331, 370, 371, 383, 427, 435, 481, 492, 514, 519, 538, 544, 574, 603, 607, 649, 671, 687]}, "(0, ζ, 0)": {"ζ = 0": [0, 0, 0, 144, 155, 208, 223, 252, 269, 280, 283, 329, 348, 387, 402, 402, 417, 431, 484, 489, 495, 498, 534, 536, 551, 604, 620, 624, 637, 690], "ζ = 1/4*": [61, 86, 117, 147, 173, 203, 209, 238, 248, 289, 293, 330, 355, 370, 384, 400, 413, 427, 483, 485, 500, 528, 536, 547, 562, 598, 623, 636, 642, 691], "ζ = 1/2": [99, 134, 136, 154, 192, 203, 204, 222, 263, 265, 296, 332, 344, 370, 378, 385, 418, 421, 475, 482, 508, 523, 549, 574, 574, 604, 620, 639, 655, 686]}, "(0, 0, ζ)": {"ζ = 0": [0, 0, 0, 144, 155, 208, 223, 252, 269, 280, 283, 329, 348, 387, 402, 402, 417, 431, 484, 489, 495, 498, 534, 536, 551, 604, 620, 624, 637, 690], "ζ = 1/4*": [49, 65, 127, 138, 152, 200, 211, 246, 266, 278, 293, 337, 354, 385, 390, 406, 416, 431, 480, 491, 496, 501, 524, 548, 567, 595, 624, 625, 649, 696], "ζ = 1/2": [80, 108, 114, 153, 163, 208, 222, 238, 252, 269, 301, 348, 350, 380, 387, 408, 415, 427, 479, 493, 495, 504, 519, 556, 592, 597, 601, 624, 685, 685]}}, "density_of_states": {"bin_width_cm-1": 40, "percent_of_modes": [0, 1, 4, 8, 6, 7, 6, 5, 7, 7, 8, 1, 11, 7, 7, 6, 4, 3]}, "mean_frequency_cm-1": 389, "mean_frequency_by_element_cm-1": {"Cu": 199, "Mn": 335, "O": 470}, "debye_temperature_of_the_mean_frequency_K": 746, "widest_gap_cm-1": 31, "branch_groups": [{"branches": 18, "range_cm-1": [0, 444], "kinetic_energy_percent": {"O": 41, "Cu": 33, "Mn": 26}}, {"branches": 12, "range_cm-1": [475, 697], "kinetic_energy_percent": {"O": 88, "Mn": 10}}], "zero_point_energy_meV_per_atom": 72.4, "vibrational_free_energy_meV_per_atom": {"50 K": 72, "100 K": 71, "200 K": 65, "298 K": 51, "600 K": -24, "1000 K": -180}, "vibrational_entropy_J_per_K_mol_atoms": {"50 K": 0.6, "100 K": 3.1, "200 K": 9.8, "298 K": 16.3, "600 K": 31.0, "1000 K": 43.0}, "isochoric_heat_capacity_J_per_K_mol_atoms": {"50 K": 1.7, "100 K": 6.0, "200 K": 13.9, "298 K": 18.4, "600 K": 22.9, "1000 K": 24.2}, "isochoric_specific_heat_at_298_K_J_per_g_K": 0.552, "mean_on_site_force_constant_N_per_m": {"Cu": 181, "Mn": 434, "O": 229}, "rms_displacement_along_one_axis_at_298_K_Å": {"Cu": 0.071, "Mn": 0.056, "O": 0.07}, "rms_displacement_along_one_axis_at_0_K_Å": {"Cu": 0.04, "Mn": 0.034, "O": 0.052}, "rms_displacement_by_axis_at_298_K_Å": {"Cu": {"a": 0.068, "b": 0.067, "c": 0.063}, "Mn": {"a": 0.053, "b": 0.054, "c": 0.057}, "O": {"a": 0.068, "b": 0.067, "c": 0.069}}}, "structure": {"cell": {"a": 4.806, "b": 4.93, "c": 5.175, "alpha": 65.58, "beta": 88.4, "gamma": 62.39}, "sites": [["Cu", "2i", 0.141, 0.2243, 0.4364], ["Mn", "2i", 0.3421, 0.8131, 0.0248], ["O", "2i", 0.0477, 0.002, 0.2417], ["O", "2i", 0.2947, 0.255, 0.7754], ["O", "2i", 0.4185, 0.3628, 0.2213]], "relaxed_in": "r²SCAN+U (U = 1.7 eV on Mn)", "starting_structure": "a calculated one from the Materials Project"}, "ground_state": {"method": "r²SCAN+U", "program": "dft", "energy_above_hull_meV_per_atom": 11, "magnetic_order": "ferrimagnetic"}, "notes_on_the_results": {"notes": ["With so small a gap the electrons are smeared by 0.15 eV, as a metal's are, which can put some of them across it.", "The band gap in r²SCAN+U is too small for Born charges, so the LO–TO splitting is left out near Γ, and the top of each band of modes may be too low. So may the highest frequency, and any gap between the bands may be too wide or not be real.", "The zone's boundary is listed only where a wave doubles the cell. The softest mode there has 53% of its kinetic energy on Mn and 39% on O.", "The remaining notes are on the crystal's structure and ground state.", "The crystal's relaxation began in space group R-3 with 10 atoms in the primitive cell, and didn't keep that symmetry.", "The gap depends on the magnetic order: on the k-points of the final runs in r²SCAN+U, an order with opposed spins at +17.7 meV per Cu or Mn atom has a gap about 0.5 eV wider than the given order's.", "The crystal has moments on Cu, which has no U, and in our tests on such compounds so narrow a gap in r²SCAN+U was typically a seventh of HSE06's."]}, "run_times": {"this_property": ["r²SCAN+U single point, 145 runs (spin-polarised): from 58 s (20 atoms, 384 k-points) to 4.2 min (40 atoms, 192 k-points) on 16 vCPUs (AMD EPYC), summing to 5.9 h.", "phonopy, phonon spectrum and thermal properties from given force constants (10 atoms): 2 s on 4 vCPUs (AMD EPYC).", "phonopy, phonon density of states from given force constants (10 atoms): 2 s on 4 vCPUs (AMD EPYC).", "phonopy, phonon dispersion from given force constants (10 atoms): 1 s on 4 vCPUs (AMD EPYC).", "Together these used 95 vCPU-hours."]}}